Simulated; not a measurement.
{"formula": "Pd2PtTe6", "space_group": "C2/m", "property": "one free layer's structure and bands, and the energy to peel it off the crystal", "method": {"name": "r²SCAN+rVV10, with HSE06 for the gap that is marked so", "program": "dft", "known_error": "In our tests its exfoliation energies lay within the wide scatter of measurements for three crystals and 35% under the one measurement for a fourth, the gaps of 11 monolayers were on average a fifth narrower than tunnelling spectra give on a substrate (which itself narrows them), and the ionisation energies of three dichalcogenides were within 0.15 eV of the usual values on a substrate, so that with the narrow gaps their affinities came out 0.4 to 0.6 eV too large, while wide-gap BN's ionisation energy was 1.5 eV too small. Those tests were all without HSE06."}, "notes": ["Here k is in the reciprocal vectors of the layer's cell.", "The layer's other figures leave out spin–orbit coupling.", "The shortest contact between the crystal's layers is Te–Te.", "The layer was relaxed with about 14 Å of vacuum between its images, keeping its symmetry, and wasn't tested for distortions or unstable vibrations. Its cell is converged to about 0.3% by its stress, with any steps made between relaxations in fixed cells.", "The space group and the ground state are the bulk crystal's, as are the sizes of the errors in the later notes, though their warnings about the method hold for the layer too."], "caution": "Some of these results are doubtful; see the notes after them.", "values": {"exfoliation_energy_meV_per_Å2": 25.2, "exfoliation_energy_meV_per_atom": 114, "exfoliation_energy_from_a_better_stacking_meV_per_Å2": 34.1, "layer_band_gap_eV": 0.37, "layer_gap_is_direct": false, "layer_least_direct_gap_eV": 0.56, "layer_valence_top_at": "Γ", "layer_conduction_bottom_at": "a point near k = (0.24, −0.09)", "layer_band_gap_hse06_eV": 0.57, "layer_band_gap_with_spin_orbit_eV": 0.0, "layer_ionisation_energy_eV": 4.79, "layer_electron_affinity_eV": 4.42, "layer_magnetic_order": "none", "layer_thickness_between_outermost_nuclei_Å": 2.82, "layer_strain_when_freed_percent": {"least": -0.4, "greatest": 0.0}, "layer_spacing_in_the_crystal_Å": 5.87, "shortest_contact_between_layers_Å": 3.68}, "structure": {"free_layer": {"layer_group_in_its_standard_setting": "c2/m11", "cell": {"a": 3.959, "b": 10.476, "gamma": 100.89}, "columns": ["element", "x", "y", "height_Å"], "atoms": [["Pd", 0.3336, 0.6673, -0.004], ["Pd", 0.6664, 0.3327, 0.004], ["Pt", 0.0, 0.0, 0.0], ["Te", 0.8893, 0.7786, -1.409], ["Te", 0.5552, 0.1104, -1.407], ["Te", 0.2221, 0.4443, -1.392], ["Te", 0.7779, 0.5557, 1.392], ["Te", 0.4448, 0.8896, 1.407], ["Te", 0.1107, 0.2214, 1.409]], "relaxed_in": "r²SCAN+rVV10"}, "bulk_crystal": {"cell": {"a": 16.662, "b": 3.974, "c": 7.323, "beta": 98.07}, "sites": [["Pd", "4i", 0.3333, 0, 0.668], ["Pt", "2a", 0, 0, 0], ["Te", "4i", 0.1618, 0, 0.0818], ["Te", "4i", 0.1712, 0, 0.5822], ["Te", "4i", 0.4956, 0, 0.7528]], "relaxed_in": "r²SCAN+rVV10", "starting_structure": "a calculated one from the Alexandria database"}}, "ground_state": {"method": "r²SCAN+rVV10", "program": "dft", "energy_above_hull_meV_per_atom": 53, "magnetic_order": "none"}, "notes_on_the_results": {"notes": ["By an estimate from runs of rigid layers, the crystal would gain 8.9 meV/Å² by sliding its layers to another stacking.", "Where the edges lie is less sure than the gap, since other valleys may come close.", "In HSE06, by the DFT code, at the same positions and without spin–orbit coupling, the layer's gap is 0.57 eV, indirect by 0.21 eV. The crystal's gap in HSE06 is zero.", "In the DFT code's r²SCAN+rVV10, the layer's gap is none, or under 0.05 eV, with spin–orbit coupling and 0.37 eV without. The coupling may have inverted the bands, which wasn't tested."]}, "run_times": {"this_property": ["r²SCAN+rVV10 single point, 9 runs (9 atoms): from 17 s (84 k-points, cell with vacuum) to 52 s (1,008 k-points) on 16 vCPUs (AMD EPYC), summing to 5.0 min.", "r²SCAN+rVV10 single point, 2 runs (9 atoms): 11 s (20 k-points) and 15 s (24 k-points, cell with vacuum) on 4 vCPUs (Intel Xeon).", "r²SCAN+rVV10 relaxation in a fixed cell, 4 runs (9 atoms, 84 k-points, cell with vacuum): from 14 s to 21 s (both of those: 4 steps) on 16 vCPUs (AMD EPYC), summing to 71 s.", "r²SCAN+rVV10 single point with band energies, 6 runs (9 atoms, 24 k-points, cell with vacuum): from 8 s (bands at 26 k-points) to 15 s (bands at 74 k-points) on 16 vCPUs (AMD EPYC), summing to 74 s.", "r²SCAN+rVV10 single point with band energies, 2 runs (9 atoms, 24 k-points, bands at 6 k-points, cell with vacuum): 17 to 22 s each on 4 vCPUs (Intel Xeon).", "HSE06 single point with band energies (9 atoms, 20 k-points, bands at 7 k-points): 50 s on 32 vCPUs (Intel Xeon).", "HSE06 single point with band energies (9 atoms, 80 k-points, bands at 10 k-points): 33 s on 16 vCPUs (AMD EPYC).", "HSE06 single point (9 atoms, 20 k-points): 34 s on 32 vCPUs (Intel Xeon).", "HSE06 single point (9 atoms, 80 k-points): 28 s on 16 vCPUs (AMD EPYC).", "r²SCAN+rVV10+SOC single point with band energies (9 atoms, 20 k-points, bands at 14 k-points): 22 s on 16 vCPUs (Intel Xeon).", "Together these used 3.2 vCPU-hours."]}}